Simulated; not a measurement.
{"formula": "BaAlF5", "space_group": "P2_1", "property": "electronic permittivity and Born charges", "method": {"name": "HSE06 perturbation theory, with the ions held, on the structure from r²SCAN", "program": "dft", "known_error": "In our tests of HSE06 on 19 crystals without moments, the electronic permittivity was typically 2% from the measured one, and at worst 35% too low."}, "notes": ["The indices and the reflectance, at normal incidence, hold well below the gap and above the vibrations, and the polarisability is by Clausius and Mossotti's relation. A single permittivity is a mean over directions, and the single index and the reflectance follow from the mean electronic permittivity. The principal indices are listed lowest first, and the birefringence is their spread.", "Tensors have x along a and y in the plane of a and b, and a Born tensor is that of the atom at its site's listed position, with a row for each direction of the field. An element's sites are numbered in the structure's order.", "The structure's stability wasn't tested in HSE06.", "The remaining notes are on the crystal's structure and ground state.", "A real form can lie above another if it is made at high pressure or temperature. DFT can also misrank two forms, as r²SCAN puts rutile above anatase, and hcp Co above bcc.", "The gap of a halide in r²SCAN is typically 25 to 35% too narrow, by our tests."], "values": {"electronic_permittivity": 2.16, "refractive_index": 1.47, "principal_refractive_indices": [1.467, 1.472, 1.476], "birefringence": 0.009, "reflectance_below_the_gap": 0.036, "electronic_polarisability_Å3_per_formula_unit": 6.26, "electronic_permittivity_tensor": [[2.18, 0, 0], [0, 2.15, 0], [0, 0, 2.17]], "born_charges_e": [{"site": "Ba1", "mean": 2.65, "tensor": [[2.68, 0.03, 0.06], [0.04, 2.53, 0.07], [0.08, 0.05, 2.73]]}, {"site": "Ba2", "mean": 2.64, "tensor": [[2.72, 0.01, -0.03], [0, 2.6, 0], [-0.04, 0.02, 2.61]]}, {"site": "Al1", "mean": 2.87, "tensor": [[2.9, -0.02, 0.02], [-0.02, 2.85, 0.04], [0.01, 0.01, 2.85]]}, {"site": "Al2", "mean": 2.87, "tensor": [[2.88, 0.03, -0.01], [0.03, 2.83, -0.01], [0, -0.08, 2.9]]}, {"site": "F1", "mean": -1.11, "tensor": [[-1.28, 0, 0], [0, -1.07, 0.16], [0, 0.18, -0.99]]}, {"site": "F2", "mean": -1.09, "tensor": [[-0.93, 0.07, 0.06], [0.08, -0.97, 0.18], [0.06, 0.18, -1.38]]}, {"site": "F3", "mean": -1.1, "tensor": [[-1.2, -0.14, 0.3], [-0.12, -0.98, 0.14], [0.28, 0.15, -1.13]]}, {"site": "F4", "mean": -1.12, "tensor": [[-1.05, 0.22, -0.09], [0.22, -1.08, -0.02], [-0.07, -0.02, -1.22]]}, {"site": "F5", "mean": -1.1, "tensor": [[-1.13, 0.21, 0.03], [0.2, -1.1, -0.01], [0, -0.01, -1.06]]}, {"site": "F6", "mean": -1.12, "tensor": [[-1.05, -0.1, -0.08], [-0.08, -1.1, 0.02], [-0.09, 0.02, -1.21]]}, {"site": "F7", "mean": -1.1, "tensor": [[-1.13, -0.1, 0.14], [-0.08, -1.05, 0.02], [0.14, 0.01, -1.12]]}, {"site": "F8", "mean": -1.1, "tensor": [[-1.21, -0.2, -0.29], [-0.2, -0.89, -0.05], [-0.26, -0.05, -1.19]]}, {"site": "F9", "mean": -1.09, "tensor": [[-0.91, -0.01, -0.1], [-0.03, -1.39, 0.16], [-0.11, 0.17, -0.98]]}, {"site": "F10", "mean": -1.09, "tensor": [[-1.29, -0.02, 0], [-0.02, -1.17, -0.02], [0.01, 0.01, -0.81]]}]}, "structure": {"cell": {"a": 5.257, "b": 9.672, "c": 7.383, "beta": 91.17}, "sites": [["Ba", "2a", 0.0147, 0, 0.387], ["Ba", "2a", 0.4856, 0.3459, 0.1401], ["Al", "2a", 0.017, 0.6308, 0.0758], ["Al", "2a", 0.4745, 0.2356, 0.6311], ["F", "2a", 0.0128, 0.7593, 0.9019], ["F", "2a", 0.0475, 0.5141, 0.2585], ["F", "2a", 0.2, 0.2453, 0.7953], ["F", "2a", 0.2306, 0.5331, 0.9424], ["F", "2a", 0.2496, 0.0497, 0.0307], ["F", "2a", 0.2475, 0.252, 0.448], ["F", "2a", 0.2735, 0.7369, 0.5279], ["F", "2a", 0.2949, 0.7296, 0.1749], ["F", "2a", 0.4407, 0.0555, 0.6376], ["F", "2a", 0.4882, 0.4171, 0.6588]], "relaxed_in": "r²SCAN", "starting_structure": "a measured one from the Crystallography Open Database"}, "ground_state": {"method": "r²SCAN", "program": "dft", "energy_above_hull_meV_per_atom": 9, "magnetic_order": "none"}, "notes_on_the_results": {"notes": ["The remaining notes are on the crystal's structure and ground state.", "The crystal lies 9 meV per atom above another structure of this formula, a measured one (COD 1000129) in space group P2_12_12_1."]}, "run_times": {"this_property": ["HSE06 single point (28 atoms, 8 k-points): 24 s on 16 vCPUs (AMD EPYC).", "HSE06 DFPT permittivity and Born charges with their ground state (28 atoms, 8 k-points, further k-points of its own for the field's response): 81 s on 16 vCPUs (AMD EPYC).", "Together these used 28 vCPU-minutes."]}}